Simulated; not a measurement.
{"formula": "CaSi7N10", "space_group": "Pc", "property": "Seebeck coefficient against doping and temperature", "of": {"carriers": "holes"}, "method": {"name": "Boltzmann equation at a constant relaxation time, on HSE06's bands with spin–orbit coupling, as our own script fitted them to its levels and r²SCAN's", "program": "The DFT code and BoltzTraP2 26.3.1", "known_error": "In our only tests with gaps over 1 eV in r²SCAN, on three oxides and TiCoSb, whose gaps reach 2.2 eV, it fell short of all 14 measured coefficients, typically by a third."}, "notes": ["BoltzTraP2 interpolated the bands from 175 k-points that symmetry leaves distinct, and misses further points near the edges by about 3 meV.", "Each mass is that of one parabolic band with as many holes and the same conductivity or Seebeck coefficient.", "The values without an axis are for grains of all orientations side by side. In so low a symmetry the axes are the conductivity's principal ones, which are found anew at each doping and temperature.", "While one sign of carrier conducts, the coefficient depends on how the relaxation time changes with energy, and not on its length. The second set of values has scattering in proportion to the density of states, which in doped crystals missed measurements by more, nearly always falling short, and sometimes had the wrong sign.", "Doping only moves the Fermi level in the static crystal's bands, which is crude at 10²¹ per cm³. Phonon drag and polarons are left out, and whether the crystal can be so doped or so heated isn't calculated.", "The remaining notes are on the crystal's structure and ground state.", "The gap in r²SCAN is typically 20 to 30% too narrow, by our tests."], "caution": "Some of these results are doubtful; see the notes after them.", "structure": {"cell": {"a": 6.811, "b": 6.754, "c": 9.602, "beta": 105.55}, "sites": [["Ca", "2a", -0.0026, 0.0087, -0.0032], ["Si", "2a", 0.0594, 0.3735, 0.3113], ["Si", "2a", 0.246, 0.369, 0.63], ["Si", "2a", 0.3701, 0.0238, 0.2949], ["Si", "2a", 0.4254, 0.371, 0.9337], ["Si", "2a", 0.5564, 0.0251, 0.6047], ["Si", "2a", 0.6133, 0.3791, 0.238], ["Si", "2a", 0.7995, 0.3963, 0.5471], ["N", "2a", 0.0244, 0.3765, 0.4896], ["N", "2a", 0.1563, 0.1502, 0.288], ["N", "2a", 0.2079, 0.4214, 0.7975], ["N", "2a", 0.3408, 0.1339, 0.6449], ["N", "2a", 0.413, 0.4613, 0.098], ["N", "2a", 0.4565, 0.1182, 0.95], ["N", "2a", 0.5868, 0.1298, 0.2555], ["N", "2a", 0.6231, 0.4979, 0.397], ["N", "2a", 0.7522, 0.1641, 0.5928], ["N", "2a", 0.8312, 0.4229, 0.1831]], "relaxed_in": "r²SCAN", "starting_structure": "a calculated one from the Materials Project"}, "values": {"net_doping_per_cm3": [1e+18, 1e+19, 1e+20, 1e+21], "seebeck_coefficient_microvolt_per_K": {"300 K": [680, 482, 286, 108], "600 K": [758, 560, 362, 170], "900 K": [801, 603, 404, 210]}, "seebeck_coefficient_with_scattering_by_density_of_states_microvolt_per_K": {"300 K": [606, 408, 217, 61], "600 K": [713, 514, 318, 137], "900 K": [774, 576, 378, 191]}, "seebeck_coefficient_by_axis_microvolt_per_K": {"best conducting": {"300 K": [655, 457, 261, 125], "600 K": [772, 573, 375, 180], "900 K": [805, 606, 408, 210]}, "second": {"300 K": [698, 500, 305, 83], "600 K": [739, 541, 343, 155], "900 K": [799, 601, 403, 214]}, "third": {"300 K": [696, 498, 302, 113], "600 K": [762, 564, 366, 170], "900 K": [797, 598, 400, 203]}}, "conductivity_over_relaxation_time_1e18_per_ohm_m_s": {"300 K": [0.0081, 0.081, 0.78, 5.8], "600 K": [0.0049, 0.049, 0.48, 4.1], "900 K": [0.0037, 0.037, 0.37, 3.3]}, "conductivity_over_relaxation_time_by_axis_1e18_per_ohm_m_s": {"best conducting": {"300 K": [0.01, 0.1, 0.96, 7.3], "600 K": [0.0062, 0.062, 0.61, 5.5], "900 K": [0.0048, 0.048, 0.48, 4.4]}, "second": {"300 K": [0.0089, 0.088, 0.87, 6.0], "600 K": [0.0051, 0.051, 0.5, 4.0], "900 K": [0.0037, 0.037, 0.36, 3.2]}, "third": {"300 K": [0.0052, 0.052, 0.51, 4.2], "600 K": [0.0034, 0.034, 0.34, 2.9], "900 K": [0.0026, 0.026, 0.26, 2.3]}}, "fermi_level_below_the_valence_band_top_eV": {"300 K": [-0.14, -0.08, -0.02, 0.05], "600 K": [-0.35, -0.24, -0.12, 0.02], "900 K": [-0.58, -0.4, -0.22, -0.03]}, "conductivity_mass_in_electron_masses": {"300 K": [3.5, 3.5, 3.6, 4.8], "600 K": [5.7, 5.7, 5.8, 6.8], "900 K": [7.6, 7.6, 7.7, 8.5]}, "seebeck_mass_in_electron_masses": {"300 K": [4.2, 4.2, 4.2, 3.9], "600 K": [3.9, 3.9, 3.9, 3.7], "900 K": [3.6, 3.6, 3.6, 3.5]}, "highest_power_factor_over_relaxation_time_1e10_W_per_m_K2_s": {"300 K": 8.6, "600 K": 12, "900 K": 15}, "doping_at_that_power_factor_per_cm3": {"300 K": 4e+20, "600 K": 8e+20, "900 K": 1e+21}, "seebeck_coefficient_at_that_power_factor_microvolt_per_K": {"300 K": 176, "600 K": 185, "900 K": 210}, "gap_of_these_bands_eV": 5.09}, "ground_state": {"method": "r²SCAN", "program": "dft", "energy_above_hull_meV_per_atom": 54, "magnetic_order": "none"}, "notes_on_the_results": {"notes": ["The bands are r²SCAN's, corrected by a fit to HSE06's own levels at 36 k-points. Near the edges the fit misses a point that is left out of it by about 3 meV, on average.", "The bands have a gap of 5.09 eV, against a gap of 4.30 eV in r²SCAN with spin–orbit coupling.", "Within 0.3 eV of their top, the valence bands have maxima at a point near k = (0.5, 0.4, 0) (2 valleys), at the zone-boundary point k = (0.5, 0, 0) (one valley), at the zone-boundary point k = (0.5, 0, −0.5) (one valley, in one spin–orbit branch, 0.10 eV lower), at a point near k = (0.35, 0.5, −0.4) (one valley, 0.20 eV lower) and further off at other points. Here k is in the reciprocal axes of the conventional cell. Valleys with a barrier of under 15 meV between them count as one. Where the coupling parts the spins, a valley that is named for a point may lie beside it.", "The highest power factor is sought among the dopings of 10¹⁷ to 10²¹ per cm³ that give the coefficient the carriers' own sign, and leave the Fermi level within 0.5 eV of the gap. At 900 K it is still rising at one of those limits."]}, "run_times": {"this_property": ["r²SCAN+SOC single point with band energies, 5 runs (36 atoms, 24 k-points): from 27 s (bands at 6 k-points) to 2.6 min (bands at 68 k-points) on 16 vCPUs (Intel Xeon), summing to 8.0 min.", "Gaussian-process model of a hybrid's correction to the bands, 3 runs: 1 to 3 s each on 4 vCPUs (Intel Xeon), summing to 6 s.", "HSE06+SOC single point with band energies, 4 runs (36 atoms, 12 k-points, light settings): from 3.0 min (bands at 9 k-points) to 4.1 min (bands at 6 k-points) on 32 vCPUs, summing to 15 min.", "BoltzTraP2, band interpolation and Boltzmann transport (36 atoms, 34 bands, 175 irreducible k-points): 7 s on 4 vCPUs (Intel Xeon).", "BoltzTraP2, band interpolation and search for valleys (36 atoms, 34 bands, 175 irreducible k-points): 3 s on 4 vCPUs (Intel Xeon).", "Together these used 10 vCPU-hours."]}}